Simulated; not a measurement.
{"material": "amorphous SiO₂/largely crystalline HfO₂ with an oxide layer of La", "family": "dipole layers between amorphous silica and largely crystalline hafnia", "design": {"dopant": "La", "codopant": null, "share": 50}, "added_cations_1e14_per_cm2": {"La": 7.26}, "method": "Learned potentials made this structure. NEP89 quenched the two films, and PET-MAD relaxed them, and then, with every mass set to 25 u, melted the middle of the stack at 5000 K, held it at 3200 K for 4.5 ps, cooled it to 1400 K in 9 ps and then to 100 K, and relaxed it. r²SCAN at 500 eV (PAW, Γ point, dipole correction) then relaxed it for up to 12 steps, towards 0.12 eV/Å. Atoms tagged 0 stayed where the potentials put them, and those tagged 2 moved as one body. The undoped stacks' and crystalline oxides' values were calculated beforehand in the DFT code, with the same PAW files. A threshold shift is the vacuum step of a blank, which is the same stack with a layer of HfO₂, less this stack's.", "check_against_measurements": "This method missed its check: for six elements, differences between mean shifts were 0.32 V off, where 0.25 was allowed and predicting no change gives 0.44. That supports a large change's direction, and not its size. The other quantities are unchecked.", "limits": "There is no silicon channel, gate metal or fixed charge, and the layer was put at the interface by hand. The potentials have no explicit long-range electrostatics. PET-MAD's energies favour large dipoles more than r²SCAN's do, so it probably exaggerates differences between layers. The slab's free faces can set its gap. The melt's height is fixed by an assumed volume for each oxide, which the added thickness mostly repeats.", "note": "This is one small glass. Its step scatters from glass to glass by 0.6 to 1.2 V, depending on the layer, so only the mean of many is a prediction. A state's shares are as the DFT code divides it among the atoms, and another division would give other shares.", "zero_of_the_shifts": "The blank only adds HfO₂ to HfO₂, which should shift nothing, yet its vacuum step lies 0.26 ± 0.05 V from that of the stack with no layer, for an unknown cause. So the zero of these shifts is unsure by about that much, and those from the blank were mostly more negative than the measured ones.", "threshold_shift_of_all_cells_V": {"mean": -0.573, "standard_error": 0.06, "cells": 127, "mean_from_the_stack_with_no_layer": -0.309}, "r2SCAN": {"vacuum_step_hafnia_less_silica_eV": 0.229, "slab_gap_eV": 3.729, "highest_filled_state_shares": {"O": 0.95, "Si": 0.0, "Hf": 0.05, "La": 0.0}, "lowest_empty_state_shares": {"O": 0.64, "Si": 0.33, "Hf": 0.0, "La": 0.03}, "threshold_shift_V": -1.458, "largest_force_left_eV_per_angstrom": 0.074, "dopants": {"La": {"effective_coordination_number": 4.99, "oxygen_bond_angstrom": 2.391, "share_of_its_oxygens_on_Si": 0.42, "share_of_its_oxygens_on_Hf": 0.64}}, "Si_O_Si_bridges": 42, "oxygens_on_one_Si": 11, "O_O_bonds": 0}, "structure_from_the_learned_potentials": {"cell_angstrom": [10.5, 10.5, 30.0], "elements": "O Si O O Si Si O O O O O Si O Si O Si O O Si O O O O Si Si O Si O Si O Si O O O Si Si O O Si O O O Si O Si O Si Si Si O O O Si Si O O O Si O O O O O O O Si O O O O O O O O O Hf Hf O O O O O O O O Hf O O O O O O O Hf O O O O O O Hf Hf O O O O Hf O Hf Hf O O O Hf Hf O O O O Hf O O O Hf O Hf O O O Hf Hf Hf O Hf O Hf O Hf Hf Hf Hf O O Hf O O La La La La La O O La La O La O O O O O O O", "tags": "10000011001001100010110110111100101010111001000100110000111000100000101021221112222212211222121221111221111112211112122111212222222222111122111111111111111111111111", "positions_angstrom": [[8.312, 9.467, 9.903], [5.124, 1.172, 6.508], [5.323, 3.706, 8.846], [8.865, 1.651, 6.211], [7.66, 2.62, 6.73], [10.136, 1.412, 7.181], [5.024, 10.108, 14.923], [0.755, 0.526, 12.495], [8.237, 4.099, 6.478], [4.528, 6.225, 8.852], [2.824, 9.505, 13.072], [8.641, 9.618, 8.338], [7.549, 8.554, 5.487], [5.256, 0.724, 11.409], [3.861, 0.545, 10.605], [0.167, 6.698, 8.872], [8.772, 8.165, 7.636], [3.753, 8.69, 9.313], [2.954, 10.034, 9.697], [9.89, 0.076, 8.06], [8.817, 4.095, 10.18], [6.084, 9.865, 11.497], [0.75, 8.021, 8.076], [1.5, 9.571, 12.211], [9.666, 0.949, 12.256], [2.434, 0.303, 8.372], [7.188, 8.819, 10.906], [7.677, 7.796, 12.019], [3.025, 5.114, 11.787], [3.3, 4.472, 10.273], [5.025, 7.752, 8.897], [9.002, 6.321, 5.668], [6.151, 1.822, 10.57], [10.246, 2.674, 8.21], [8.684, 1.376, 14.8], [6.013, 2.256, 9.043], [9.667, 1.627, 10.71], [3.163, 4.462, 7.449], [9.431, 2.792, 9.65], [4.29, 5.918, 12.374], [7.099, 1.265, 14.445], [3.552, 1.296, 6.128], [1.809, 5.321, 7.147], [0.44, 8.368, 12.551], [9.44, 5.14, 6.696], [1.423, 5.681, 8.7], [2.34, 0.419, 6.762], [0.287, 6.885, 11.854], [8.935, 7.883, 6.028], [7.305, 10.165, 7.614], [1.702, 9.567, 10.591], [9.358, 10.476, 15.175], [4.047, 4.688, 8.841], [1.264, 8.144, 6.527], [5.156, 1.198, 8.146], [0.493, 4.634, 6.426], [6.254, 7.843, 9.933], [5.509, 1.052, 14.444], [8.665, 10.261, 12.463], [9.471, 5.82, 8.174], [0.996, 1.225, 6.356], [10.416, 8.448, 5.623], [1.778, 6.248, 11.793], [2.024, 6.709, 6.28], [6.22, 2.295, 6.018], [6.49, 9.203, 6.565], [7.465, 2.416, 8.334], [5.609, 8.139, 7.421], [10.212, 7.064, 10.345], [2.268, 9.375, 6.24], [2.399, 3.942, 12.723], [5.518, 10.246, 5.831], [4.448, 5.12, 24.464], [2.41, 6.633, 15.536], [6.932, 10.369, 22.696], [8.407, 3.37, 24.083], [10.361, 6.897, 20.178], [3.086, 7.455, 19.538], [0.7, 5.068, 20.855], [1.683, 3.366, 22.697], [4.45, 8.618, 24.46], [6.93, 3.37, 22.7], [9.655, 3.378, 22.496], [4.451, 1.619, 24.46], [1.81, 0.642, 15.679], [5.818, 5.12, 22.99], [4.408, 10.371, 22.503], [1.933, 9.121, 17.544], [6.881, 3.328, 17.823], [1.683, 6.866, 22.699], [2.008, 1.614, 24.51], [9.702, 1.622, 24.449], [10.066, 0.4, 18.168], [0.569, 5.117, 22.982], [9.981, 3.16, 18.452], [7.262, 8.621, 24.511], [2.007, 5.114, 24.512], [8.074, 0.474, 19.788], [3.851, 2.408, 18.099], [5.432, 1.676, 20.82], [8.428, 2.058, 18.228], [0.572, 8.615, 22.98], [4.404, 6.872, 22.505], [5.916, 6.668, 18.822], [10.363, 8.235, 15.914], [2.286, 3.601, 15.527], [7.09, 4.869, 19.194], [4.949, 1.324, 12.88], [9.317, 7.112, 17.239], [0.573, 1.616, 22.979], [7.263, 1.618, 24.51], [5.604, 10.348, 18.41], [0.523, 8.698, 20.888], [9.93, 10.24, 20.089], [3.858, 3.865, 16.705], [2.008, 8.618, 24.511], [0.22, 1.605, 20.76], [6.932, 6.869, 22.701], [1.685, 10.367, 22.694], [2.532, 7.086, 17.595], [3.214, 5.137, 18.074], [4.32, 7.997, 16.787], [9.701, 5.122, 24.456], [9.89, 3.56, 20.378], [9.703, 8.618, 24.451], [8.408, 6.868, 24.084], [4.403, 3.375, 22.505], [9.655, 6.87, 22.495], [7.261, 5.119, 24.513], [3.153, 3.365, 24.089], [8.409, 10.368, 24.081], [5.82, 1.619, 22.989], [9.658, 10.37, 22.495], [3.155, 10.366, 24.087], [0.593, 6.57, 18.287], [6.113, 7.107, 16.763], [5.753, 8.622, 20.878], [4.729, 6.98, 20.349], [3.155, 6.865, 24.089], [5.821, 8.62, 22.988], [6.186, 10.477, 20.182], [8.805, 5.545, 19.999], [5.464, 4.989, 20.675], [0.442, 10.044, 16.564], [9.781, 6.062, 12.774], [7.202, 4.288, 13.336], [3.852, 0.028, 17.041], [3.8, 3.204, 20.204], [7.406, 5.433, 11.688], [7.476, 4.334, 15.533], [2.524, 1.919, 13.909], [9.458, 5.758, 15.647], [7.736, 5.795, 17.479], [8.469, 8.4, 14.22], [4.122, 7.683, 14.122], [8.751, 2.31, 16.113], [0.901, 5.27, 14.604], [9.461, 2.052, 13.489], [7.764, 8.262, 16.604], [6.307, 7.253, 14.693], [9.269, 8.272, 19.116], [5.324, 5.188, 16.202], [7.97, 3.118, 20.037], [4.682, 2.169, 15.296]]}, "structure_after_r2SCAN": {"cell_angstrom": [10.5, 10.5, 30.0], "elements": "O Si O O Si Si O O O O O Si O Si O Si O O Si O O O O Si Si O Si O Si O Si O O O Si Si O O Si O O O Si O Si O Si Si Si O O O Si Si O O O Si O O O O O O O Si O O O O O O O O O Hf Hf O O O O O O O O Hf O O O O O O O Hf O O O O O O Hf Hf O O O O Hf O Hf Hf O O O Hf Hf O O O O Hf O O O Hf O Hf O O O Hf Hf Hf O Hf O Hf O Hf Hf Hf Hf O O Hf O O La La La La La O O La La O La O O O O O O O", "tags": "10000011001001100010110110111100101010111001000100110000111000100000101021221112222212211222121221111221111112211112122111212222222222111122111111111111111111111111", "positions_angstrom": [[8.324, 9.46, 9.894], [5.124, 1.172, 6.508], [5.323, 3.706, 8.846], [8.865, 1.651, 6.211], [7.66, 2.62, 6.73], [10.136, 1.412, 7.181], [5.225, 9.969, 14.82], [0.868, 0.469, 12.498], [8.237, 4.099, 6.478], [4.528, 6.225, 8.852], [2.946, 9.403, 12.973], [8.641, 9.618, 8.338], [7.549, 8.554, 5.487], [5.287, 0.693, 11.39], [3.875, 0.542, 10.605], [0.167, 6.698, 8.872], [8.772, 8.165, 7.636], [3.753, 8.69, 9.313], [2.959, 10.033, 9.696], [9.89, 0.076, 8.06], [8.829, 4.088, 10.197], [6.107, 9.834, 11.458], [0.75, 8.021, 8.076], [1.582, 9.509, 12.188], [9.784, 0.904, 12.236], [2.434, 0.303, 8.372], [7.213, 8.786, 10.884], [7.708, 7.758, 11.976], [3.061, 5.064, 11.755], [3.278, 4.425, 10.237], [5.025, 7.752, 8.897], [9.002, 6.321, 5.668], [6.165, 1.805, 10.559], [10.246, 2.674, 8.21], [8.856, 1.248, 14.763], [6.013, 2.256, 9.043], [9.814, 1.637, 10.718], [3.163, 4.462, 7.449], [9.519, 2.814, 9.692], [4.364, 5.855, 12.275], [7.264, 1.162, 14.418], [3.552, 1.296, 6.128], [1.809, 5.321, 7.147], [0.515, 8.321, 12.538], [9.44, 5.14, 6.696], [1.423, 5.681, 8.7], [2.34, 0.419, 6.762], [0.324, 6.839, 11.848], [8.935, 7.883, 6.028], [7.305, 10.165, 7.614], [1.702, 9.543, 10.559], [9.57, 10.364, 15.111], [4.047, 4.688, 8.841], [1.264, 8.144, 6.527], [5.156, 1.198, 8.146], [0.493, 4.634, 6.426], [6.268, 7.826, 9.908], [5.675, 0.942, 14.402], [8.762, 10.23, 12.406], [9.471, 5.82, 8.174], [0.996, 1.225, 6.356], [10.416, 8.448, 5.623], [1.809, 6.186, 11.776], [2.024, 6.709, 6.28], [6.22, 2.295, 6.018], [6.49, 9.203, 6.565], [7.465, 2.416, 8.334], [5.609, 8.139, 7.421], [10.239, 7.056, 10.348], [2.268, 9.375, 6.24], [2.463, 3.884, 12.684], [5.518, 10.246, 5.831], [4.816, 5.09, 24.32], [2.684, 6.541, 15.463], [7.301, 10.339, 22.552], [8.776, 3.34, 23.939], [10.692, 6.851, 20.06], [3.4, 7.382, 19.442], [1.075, 5.031, 20.71], [2.051, 3.336, 22.553], [4.818, 8.588, 24.316], [7.298, 3.34, 22.556], [10.023, 3.348, 22.352], [4.819, 1.589, 24.316], [2.034, 0.483, 15.588], [6.186, 5.09, 22.846], [4.776, 10.341, 22.359], [2.184, 8.997, 17.463], [7.142, 3.224, 17.787], [2.051, 6.836, 22.555], [2.376, 1.584, 24.366], [10.071, 1.592, 24.305], [10.369, 0.337, 18.057], [0.937, 5.087, 22.838], [10.318, 3.082, 18.306], [7.63, 8.591, 24.367], [2.375, 5.084, 24.368], [8.408, 0.4, 19.699], [4.017, 2.266, 18.026], [5.766, 1.65, 20.684], [8.742, 1.973, 18.162], [0.94, 8.585, 22.836], [4.772, 6.842, 22.361], [6.191, 6.571, 18.695], [10.601, 8.078, 15.798], [2.484, 3.506, 15.467], [7.403, 4.778, 19.116], [5.048, 1.279, 12.874], [9.568, 6.981, 17.16], [0.941, 1.586, 22.835], [7.631, 1.588, 24.366], [5.928, 10.328, 18.287], [0.861, 8.663, 20.744], [10.282, 10.217, 19.991], [4.067, 3.729, 16.641], [2.376, 8.588, 24.367], [0.595, 1.569, 20.614], [7.3, 6.839, 22.557], [2.053, 10.337, 22.55], [2.817, 6.972, 17.53], [3.489, 4.998, 18.049], [4.588, 7.895, 16.686], [10.069, 5.092, 24.312], [10.262, 3.526, 20.222], [10.071, 8.588, 24.307], [8.777, 6.838, 23.94], [4.771, 3.345, 22.361], [10.023, 6.84, 22.351], [7.629, 5.089, 24.37], [3.521, 3.335, 23.945], [8.777, 10.338, 23.937], [6.188, 1.589, 22.845], [10.026, 10.34, 22.351], [3.523, 10.336, 23.943], [0.892, 6.458, 18.153], [6.36, 6.964, 16.658], [6.1, 8.58, 20.731], [5.063, 6.946, 20.236], [3.523, 6.835, 23.945], [6.189, 8.59, 22.844], [6.504, 10.447, 20.064], [9.148, 5.486, 19.862], [5.836, 4.97, 20.593], [0.68, 9.89, 16.476], [9.811, 6.058, 12.786], [7.217, 4.122, 13.266], [4.096, -0.079, 17.002], [4.064, 3.203, 20.078], [7.297, 5.392, 11.72], [7.682, 4.192, 15.46], [2.664, 1.831, 13.874], [9.666, 5.594, 15.568], [7.989, 5.677, 17.38], [8.668, 8.281, 14.156], [4.322, 7.641, 14.083], [8.95, 2.184, 16.063], [1.105, 5.219, 14.573], [9.589, 1.995, 13.469], [8.005, 8.121, 16.499], [6.533, 7.072, 14.576], [9.604, 8.186, 18.961], [5.553, 5.029, 16.144], [8.35, 3.049, 19.943], [4.849, 2.008, 15.31]]}, "run_times": ["melt and quench of 2 cells with the learned potential PET-MAD, 64 runs (164 atoms): 2,375 to 5,383 s each on 4 vCPUs (AMD EPYC, Intel Xeon).", "r²SCAN relaxation, 128 runs (164 atoms): 133 to 978 s each on 16 vCPUs (AMD EPYC, Intel Xeon).", "HSE06 single point, 4 runs (164 atoms): 462 to 799 s each on 16 vCPUs (AMD EPYC, Intel Xeon)."]}